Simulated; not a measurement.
{"series": "Films of MoCo2B4 (space group Immm) with diffuse faces", "what_changes": "the face and the current's direction", "about": "These values are gathered from the members' own records, and the series may have further members that aren't given here. A pair of members is compared in the methods that have both. The methods disagree on it if two put it in opposite orders, each by more than any stated margin, and it's otherwise too close to tell if one is within that margin. Signs are counted likewise. A percentage is null where the mean size is within the margin. Agreement between methods doesn't show that they're right.", "quantities": [{"quantity": "the resistivity at 10 nm and 295 K, in µΩ cm", "methods_and_checks": ["Plane-wave PAW DFT, on perfect crystals, each at its functional's own 0 K lattice. Each film or square line is a flawless single crystal at 295 K, with the bulk's bands, and with walls that are assumed to scatter every electron diffusely. Grain boundaries, liners, surface states and confinement are left out, so the narrowest widths only show that model's limit. It's solved in the relaxation-time approximation, in which each state takes the transport time of the nearest patch of the Fermi surface in the bulk's full Boltzmann solution for scattering by phonons. A mean is over 192 evenly spread orientations, as for long grains in series. This model passed its lab check on elemental metals' films. With diffuse faces the main method differed from 16 measured rises in resistivity of thin single-crystal films, of 6 elemental metals and nearly all from one laboratory, by 39% on average (12 too low), where our limit for passing is 50%, and gave about half of the one magnet's. It differed from 12 less certain values by a factor of 1.5 on average. An earlier study of this model missed a stricter limit on more films. Lines are unchecked. No compound has a firm check. The indices count a conventional cell whose a, b and c are 3.01, 3.04 and 12.37 Å."], "members": [{"member": "(001), with the current along [100]", "r²SCAN": 16.3, "PBEsol": 15.3, "RPBE": 17.3, "r²SCAN with spin–orbit coupling": 16.4}, {"member": "(001), with the current at right angles to [100]", "r²SCAN": 12.9, "PBEsol": 12.6, "RPBE": 14.3, "r²SCAN with spin–orbit coupling": 13.0}, {"member": "(100), with the current along [010]", "r²SCAN": 13.3, "PBEsol": 13.3, "RPBE": 14.9, "r²SCAN with spin–orbit coupling": 13.5}, {"member": "(100), with the current at right angles to [010]", "r²SCAN": 26.4, "PBEsol": 25.4, "RPBE": 27.5, "r²SCAN with spin–orbit coupling": 26.9}, {"member": "(010), with the current along [100]", "r²SCAN": 18.3, "PBEsol": 17.3, "RPBE": 19.3, "r²SCAN with spin–orbit coupling": 18.4}, {"member": "(010), with the current at right angles to [100]", "r²SCAN": 28.2, "PBEsol": 26.8, "RPBE": 29.1, "r²SCAN with spin–orbit coupling": 28.8}, {"member": "(110), with the current along [1-10]", "r²SCAN": 17.1, "PBEsol": 16.5, "RPBE": 18.2, "r²SCAN with spin–orbit coupling": 17.3}, {"member": "(110), with the current at right angles to [1-10]", "r²SCAN": 28.0, "PBEsol": 26.7, "RPBE": 28.9, "r²SCAN with spin–orbit coupling": 28.5}, {"member": "(101), with the current along [010]", "r²SCAN": 13.4, "PBEsol": 13.4, "RPBE": 14.9, "r²SCAN with spin–orbit coupling": 13.5}, {"member": "(101), with the current at right angles to [010]", "r²SCAN": 27.0, "PBEsol": 26.0, "RPBE": 28.1, "r²SCAN with spin–orbit coupling": 27.5}, {"member": "(011), with the current along [100]", "r²SCAN": 18.1, "PBEsol": 17.1, "RPBE": 19.1, "r²SCAN with spin–orbit coupling": 18.2}, {"member": "(011), with the current at right angles to [100]", "r²SCAN": 26.7, "PBEsol": 25.4, "RPBE": 27.6, "r²SCAN with spin–orbit coupling": 27.2}, {"member": "(111), with the current along [1-10]", "r²SCAN": 17.0, "PBEsol": 16.4, "RPBE": 18.1, "r²SCAN with spin–orbit coupling": 17.2}, {"member": "(111), with the current at right angles to [1-10]", "r²SCAN": 27.3, "PBEsol": 26.1, "RPBE": 28.3, "r²SCAN with spin–orbit coupling": 27.8}], "agreement": {"margin": 0.2, "all methods": {"on_each_member's_sign": {"agree": 14, "disagree": 0}, "on_each_pair's_order": {"agree": 85, "disagree": 0, "too_close_to_tell": 6}}, "PBEsol against r²SCAN": {"on_each_member's_sign": {"agree": 14, "disagree": 0}, "on_each_pair's_order": {"agree": 85, "disagree": 0, "too_close_to_tell": 6}, "mean_difference": -0.836, "mean_absolute_difference_as_percent_of_the_mean_size": 4.0, "mean_absolute_difference_in_changes_between_members_as_percent_of_their_mean_size": 7.5}, "RPBE against r²SCAN": {"on_each_member's_sign": {"agree": 14, "disagree": 0}, "on_each_pair's_order": {"agree": 85, "disagree": 0, "too_close_to_tell": 6}, "mean_difference": 1.11, "mean_absolute_difference_as_percent_of_the_mean_size": 5.4, "mean_absolute_difference_in_changes_between_members_as_percent_of_their_mean_size": 3.4}, "r²SCAN with spin–orbit coupling against r²SCAN": {"on_each_member's_sign": {"agree": 14, "disagree": 0}, "on_each_pair's_order": {"agree": 87, "disagree": 0, "too_close_to_tell": 4}, "mean_difference": 0.3, "mean_absolute_difference_as_percent_of_the_mean_size": 1.4, "mean_absolute_difference_in_changes_between_members_as_percent_of_their_mean_size": 3.2}}}]}